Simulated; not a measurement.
{"formula": "Li21Fe4O16", "space_group": "C2", "property": "relaxed structure and formation energy", "method": {"name": "r²SCAN+U (U = 2.5 eV on Fe)", "program": "dft", "known_error": "On oxides and halides with a U in our tests, it missed measured formation enthalpies by 0.03 eV per atom and volumes by 1% on average. Its competing phases and elements may have used any of our builds. Put on one zero, their energies agreed within 0.13 meV per atom in nine of ten, but about one magnetic run in fifty ended in another state."}, "notes": ["A learned potential took the relaxation's first steps, and DFT finished it. No distortion of lower symmetry was looked for, except any that an order of spins or orbitals brings, so the crystal may be unstable against one.", "The hull is built from a list of measured and predicted phases of these elements, in the same method. Most of those were relaxed by a learned potential and then loosely by DFT, which in a few left the potential's cell as it was.", "The energies of the metals with a U, and of O₂, F₂ and Cl₂, each have a shift that is fitted to measured formation enthalpies.", "A label such as Li1 counts that element's sites, in the structure's order.", "The formation energy is relative to bcc Li, Fe's fitted energy and O₂'s fitted energy.", "In our tests on oxides, the gap in r²SCAN with a U missed measured ones by 0.5 eV on average, and was about as often too wide as too narrow.", "r²SCAN+U can choose the wrong magnetic order, or give one to a crystal that really has none."], "caution": "Some of these results are doubtful; see the notes after them.", "structure": {"cell": {"a": 8.963, "b": 9.33, "c": 9.278, "beta": 90.36}, "sites": [["Li", "2a", 0, 0, 0], ["Li", "2a", 0, 0.4521, 0], ["Li", "2b", 0, 0.0074, 0.5], ["Li", "4c", 0.0044, 0.508, 0.7393], ["Li", "4c", 0.2045, 0.7347, 0.746], ["Li", "4c", 0.2049, 0.7417, 0.2351], ["Li", "4c", 0.212, 0.2392, 0.5102], ["Li", "4c", 0.2147, 0.2367, 0.0082], ["Li", "4c", 0.2223, 0.4867, 0.5262], ["Li", "4c", 0.2232, 0.9849, 0.2207], ["Li", "4c", 0.2246, 0.9887, 0.7232], ["Li", "4c", 0.2467, 0.4877, 0.0293], ["Fe", "2a", 0, 0.7289, 0], ["Fe", "2b", 0, 0.7314, 0.5], ["Fe", "4c", 0.0005, 0.2291, 0.7475], ["O", "4c", 0.1298, 0.1159, 0.8621], ["O", "4c", 0.1276, 0.3622, 0.153], ["O", "4c", 0.1304, 0.6171, 0.3853], ["O", "4c", 0.1341, 0.1171, 0.365], ["O", "4c", 0.1357, 0.5965, 0.8901], ["O", "4c", 0.1364, 0.3567, 0.6594], ["O", "4c", 0.1383, 0.8586, 0.5889], ["O", "4c", 0.1455, 0.8632, 0.0822]], "relaxed_in": "r²SCAN+U (U = 2.5 eV on Fe)", "before_relaxation": {"source": "a calculated one from the Materials Project", "space_group": "C2", "cell": {"a": 9.061, "b": 9.451, "c": 9.496, "beta": 90.14}, "sites": [["Li", "2a", 0, 0, 0], ["Li", "2a", 0, 0.4552, 0], ["Li", "2b", 0, 0.0072, 0.5], ["Li", "4c", 0.0038, 0.5067, 0.7389], ["Li", "4c", 0.2057, 0.7341, 0.7454], ["Li", "4c", 0.2072, 0.7414, 0.2372], ["Li", "4c", 0.2107, 0.2385, 0.5099], ["Li", "4c", 0.2171, 0.2365, 0.0081], ["Li", "4c", 0.2216, 0.4863, 0.5274], ["Li", "4c", 0.2231, 0.9854, 0.221], ["Li", "4c", 0.2231, 0.9884, 0.7224], ["Li", "4c", 0.2468, 0.4874, 0.0286], ["Fe", "2a", 0, 0.731, 0], ["Fe", "2b", 0, 0.7305, 0.5], ["Fe", "4c", 0.0002, 0.2285, 0.7485], ["O", "4c", 0.1294, 0.1155, 0.8622], ["O", "4c", 0.1286, 0.3619, 0.153], ["O", "4c", 0.13, 0.617, 0.3858], ["O", "4c", 0.1329, 0.1171, 0.3638], ["O", "4c", 0.1326, 0.597, 0.8849], ["O", "4c", 0.1359, 0.3555, 0.6602], ["O", "4c", 0.1381, 0.8577, 0.5884], ["O", "4c", 0.1433, 0.8623, 0.0893]]}}, "values": {"formation_energy_eV_per_atom": -1.97, "energy_above_hull_meV_per_atom": 30, "band_gap_eV": 0.92, "density_g_per_cm3": 2.68, "volume_Å3_per_atom": 9.46, "magnetic_order": "ferromagnetic", "kind_of_order_is_decided_in_this_method": false, "net_moment_μB_per_formula_unit": 19.0, "dimensions_of_bonding": 3, "is_polar": true, "nearest_neighbours_Å": {"Li–O": 1.83, "Fe–O": 1.89}, "neighbours": {"Li1, Li3 and Li4": "4 O at 1.95 to 2.07 Å [LiO₄, with angles of 93 to 124°]", "Li2 and Li5": "4 O at 1.95 to 2.13 Å [LiO₄, with angles of 91 to 144°]", "Li6, Li8 and Li9": "4 O at 1.89 to 2.10 Å [LiO₄, with angles of 90 to 143°]", "Li7 and Li10": "4 O at 1.85 to 2.06 Å [LiO₄, with angles of 94 to 137°]", "Li11": "4 O at 1.90 to 2.11 Å [LiO₄ tetrahedron, uneven bonds, angles 101 to 130°]", "Li12": "4 O at 1.83 to 1.96 Å [LiO₄ tetrahedron, angles 103 to 115°]", "Fe1": "4 O (2 at 1.96 and 2 at 2.01 Å) [FeO₄ tetrahedron, angles 100 to 127°]", "Fe2 and Fe3": "4 O at 1.89 to 1.93 Å [FeO₄ tetrahedron, angles 101 to 121°]", "O1, O3 and O4": "1 Fe at 1.89 to 1.91 Å and 5 Li at 1.89 to 2.10 Å", "O2": "1 Fe at 1.93 Å and 6 Li at 1.95 to 2.13 Å", "O5": "6 Li at 1.92 to 2.09 Å and 1 Fe at 2.01 Å", "O6 and O7": "1 Fe at 1.89 to 1.90 Å and 5 Li at 1.89 to 2.06 Å", "O8": "5 Li at 1.83 to 1.97 Å and 1 Fe at 1.96 Å"}, "shortest_distances_of_other_pairs_Å": {"Li–Li": 2.25, "Li–Fe": 2.53}, "lowest_mixture_of_other_formulas": [{"formula": "Li5FeO4", "space_group": "Pbca", "share_of_atoms": 0.894, "formation_energy_eV_per_atom": -2.015, "structure_is_from": "the Materials Project"}, {"formula": "Li2O", "space_group": "Fm-3m", "share_of_atoms": 0.098, "formation_energy_eV_per_atom": -2.031, "structure_is_from": "the Materials Project"}, {"formula": "Fe", "share_of_atoms": 0.008}], "energy_above_that_mixture_meV_per_atom": 30}, "notes_on_the_results": {"notes": ["Another state ties with parallel spins, which are shown by convention.", "The lowest orders that were compared lie within 1 meV per magnetic atom of each other, so in this method the crystal would order only below about 10 K, if at all, unless other pairs of spins couple more strongly.", "Through its 4 O, each Li shares edges with 2 to 6 Li and 0 to 1 Fe, and corners with 6 to 12 Li (Li–O–Li 89 to 172°) and 2 to 4 Fe. Through its 4 O, Fe1 shares edges with 4 Li, and corners with 14 Li. Through its 4 O, Fe2 shares edges with 3 Li, and corners with 14 Li. Through its 4 O, Fe3 shares edges with 3 Li, and corners with 15 Li.", "No other structure of this formula was found to lie lower.", "The lowest calculated mixture of competing phases rests on the fitted energy of Fe, with which that metal's compounds are usually off by 0.1 eV for each of its atoms, and seldom by over 0.3. Alloys and other metal-rich compounds of Fe are left out in r²SCAN+U, and one of them might lower the mixture.", "The magnetic order is undecided, since the lowest states are too close to rank with confidence.", "Occupations of the d shells' natural orbitals, out of 1 for each spin, with U = 2.5 eV on Fe: Fe1, majority 1.00, 0.99 × 4 and minority 0.96, 0.15, 0.09, 0.08 × 2; Fe2, majority 1.00 × 2, 0.99 × 3 and minority 0.25, 0.21, 0.20, 0.14, 0.12; Fe3, majority 1.00 × 2, 0.99 × 3 and minority 0.24, 0.21, 0.20, 0.14, 0.12.", "The electrons with a U may settle in several states, and this is the lowest that a search found in this cell.", "Whether the band gap is direct is left open, since the calculated cell is nearly 2 copies of a smaller one, whose bands it folds together."]}, "run_times": {"relaxation_and_ground_state": ["The learned potential PET-OMat, first guess at the structure, which DFT may not use (41 atoms): 13 s on 4 vCPUs (Intel Xeon).", "r²SCAN+U single point, 3 runs (41 atoms): from 50 s (72 k-points, light settings) to 5.2 min (30 k-points, spin-polarised) on 16 vCPUs (Intel Xeon), summing to 10 min.", "r²SCAN+U search for the lowest filling of the orbitals, 2 runs (41 atoms, 8 k-points, spin-polarised, light settings): 68 s to 13 min each on 4 vCPUs (Intel Xeon).", "r²SCAN+U relaxation (41 atoms, 100 k-points, spin-polarised, 12 steps): 4.8 min on 16 vCPUs (Intel Xeon).", "r²SCAN+U single point, 23 runs (spin-polarised): from 18 s (41 atoms, 16 k-points, light settings) to 3.1 min (82 atoms, 48 k-points) on 16 vCPUs (Intel Xeon), summing to 28 min.", "r²SCAN+U single point with band energies, 2 runs (41 atoms, 96 k-points, spin-polarised): 74 s (bands at 65 k-points) and 3.2 min (bands at 107 k-points) on 16 vCPUs (Intel Xeon).", "Together these used 14 vCPU-hours."]}}